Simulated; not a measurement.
{"formula": "Ca5Pt4Au", "space_group": "P4/mmm", "property": "Mössbauer parameters", "of": {"nucleus": "197Au"}, "method": {"name": "r²SCAN", "program": "dft", "known_error": "Those of linear gold(I) were 11 to 38% too small, and those of square-planar gold(III) up to 1.9 mm/s off, most of all where the measured one is near zero."}, "notes": ["Spin–orbit coupling is left out, which can move the gradients at and beside Pt and Au. In our tests it moved some heavy elements' by next to nothing, and Bi's in Bi₂Se₃ by over half.", "The line was fitted to shifts from −1.47 to +2.45 mm/s, so one outside that range may be further off."], "structure": {"cell": {"a": 3.497, "c": 17.476}, "sites": [["Ca", "1a", 0, 0, 0], ["Ca", "2g", 0, 0, 0.1946], ["Ca", "2g", 0, 0, 0.3897], ["Pt", "2h", 0.5, 0.5, 0.0979], ["Pt", "2h", 0.5, 0.5, 0.2944], ["Au", "1d", 0.5, 0.5, 0.5]], "relaxed_in": "r²SCAN", "starting_structure": "a calculated one from the Alexandria database"}, "values": {"sites": {"Au": {"isomer_shift_mm_per_s": null, "quadrupole_splitting_mm_per_s": -0.06, "Vzz_1e21_V_per_m2": -0.53, "asymmetry": 0, "Vzz_axis": "along c"}}}, "ground_state": {"method": "r²SCAN", "program": "dft", "energy_above_hull_meV_per_atom": 34, "magnetic_order": "none"}, "notes_on_the_results": {"notes": ["The parameters are for atoms at rest. Velocities are for the γ ray of 77.3 keV. The splitting has the sign of eQVzz, for the ground level's tabulated quadrupole moment Q of +547 mb (Stone, IAEA, INDC(NDS)-0833, 2021).", "At Au the isomer shift comes out as +6.72 mm/s.", "By Löwdin's projections in the DFT code, Au's d orbitals hold 9.73 electrons, and dxy + dx²−y² − (dxz + dyz)/2 − dz² is 0.00, with z along the axis of Vzz. These counts move charge from anions to cations, so they compare only between sites with like neighbours, and to about 0.03 electron. A positive imbalance makes Vzz more positive, but uneven p orbitals, which aren't counted, often outweigh it.", "The isomer shift is against a source in Pt, from the density at the nucleus by a straight line that is fitted to the measured shifts of 12 sites. It misses those by nearly a fifth of their range, so the shift isn't given as a value."]}, "run_times": {"this_property": ["r²SCAN single point with electric field gradients (10 atoms, 1,944 k-points): 2.6 min on 4 vCPUs (Intel Xeon).", "r²SCAN single point with electric field gradients on a coarser k-mesh as a check (10 atoms, 900 k-points): 33 s on 4 vCPUs (Intel Xeon).", "r²SCAN single point (10 atoms, 392 k-points): 30 s on 4 vCPUs (AMD EPYC).", "Together these used 15 vCPU-minutes."]}}